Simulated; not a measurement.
{"formula": "TlScTe2", "space_group": "R-3m", "property": "electric field gradients and quadrupole couplings", "method": {"name": "r²SCAN+rVV10", "program": "dft", "known_error": "In our tests on 74 crystals, 83 quadrupole couplings of various elements lay typically 10% from the measured ones, and within 25% four times in five, though small ones can be far off."}, "notes": ["The gradients are for atoms at rest. Vzz is the tensor's principal value of largest size. A coupling is the size of eQVzz/h, for the isotope's tabulated quadrupole moment Q (Stone, IAEA, INDC(NDS)-0833, 2021).", "Spin–orbit coupling is left out, which can move the gradients at and beside Tl and Te. In our tests it moved some heavy elements' by next to nothing, and Bi's in Bi₂Se₃ by over half.", "We haven't compared a gradient at Tl with measurement, so the known error doesn't cover it.", "The remaining notes are on the crystal's structure and ground state.", "With spin–orbit coupling a gap in r²SCAN+rVV10 is usually too narrow, so it needn't be nearer the real one than the gap without."], "caution": "The crystal's structure or ground state is in some doubt; see the notes after the results.", "structure": {"cell": {"a": 4.226, "c": 24.138}, "sites": [["Tl", "3a", 0, 0, 0], ["Sc", "3b", 0, 0, 0.5], ["Te", "6c", 0, 0, 0.2349]], "relaxed_in": "r²SCAN+rVV10", "starting_structure": "a calculated one from the Materials Project"}, "values": {"sites": {"Tl": {"Vzz_1e21_V_per_m2": -4.71, "asymmetry": 0.0}, "Sc": {"Vzz_1e21_V_per_m2": -0.42, "asymmetry": 0.0, "Vzz_axis": "along c", "isotope": "45Sc", "quadrupole_coupling_size_MHz": 2.24, "highest_NQR_line_MHz": 0.479}, "Te": {"Vzz_1e21_V_per_m2": 3.44, "asymmetry": 0.0}}}, "ground_state": {"method": "r²SCAN+rVV10", "program": "dft", "energy_above_hull_meV_per_atom": 0, "magnetic_order": "none"}, "notes_on_the_results": {"notes": ["The remaining notes are on the crystal's structure and ground state.", "In r²SCAN+rVV10, a gap as narrow as this crystal's is often half the real one, or less."]}, "run_times": {"this_property": ["r²SCAN+rVV10 single point with electric field gradients (4 atoms, 392 k-points): 10 s on 4 vCPUs (AMD EPYC)."]}}